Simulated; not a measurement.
{"formula": "YTaCo2Sb2", "space_group": "Pmn2_1", "property": "band gap under pressure", "method": {"name": "r²SCAN, from cells of slightly less and more volume with the shape and atoms relaxed, at 0 K", "program": "dft", "known_error": "In our tests of r²SCAN on nine mostly stiff crystals without moments, the gap's dE/d ln V was on average 1.0 eV from the measured one and its dE/dP 7 meV per GPa, though a soft crystal's error per GPa can be many times that."}, "notes": ["The slopes leave out spin–orbit coupling, which can change them.", "The remaining notes are on the crystal's structure and ground state.", "r²SCAN puts the magnetic metals Cr, Fe and Co too low in energy beside many of their compounds, so one that has been made can seem unstable, most of all where that element is among its competing phases."], "caution": "Some of these results are doubtful; see the notes after them.", "structure": {"cell": {"a": 4.288, "b": 8.696, "c": 6.112}, "sites": [["Y", "2a", 0, 0.121, 0], ["Ta", "2a", 0, 0.6199, 0.0133], ["Co", "2a", 0, 0.3911, 0.2719], ["Co", "2a", 0, 0.8445, 0.2309], ["Sb", "2a", 0, 0.1381, 0.4995], ["Sb", "2a", 0, 0.6217, 0.5173]], "relaxed_in": "r²SCAN", "starting_structure": "a calculated one from the Open Quantum Materials Database"}, "values": {"gap_slope_with_pressure_meV_per_GPa": 6.5, "gap_slope_with_log_volume_eV": -0.82, "least_direct_gap_slope_with_log_volume_eV": null, "hydrostatic_bulk_modulus_GPa": 126}, "ground_state": {"method": "r²SCAN", "program": "dft", "energy_above_hull_meV_per_atom": 86, "band_gap_eV": 1.05, "band_gap_with_spin_orbit_eV": 1.02, "magnetic_order": "none"}, "notes_on_the_results": {"notes": ["With 2% less and more volume (steps of 0.02 in ln V), and the shape and atoms relaxed, the pressure changes by +2.65 and −2.40 GPa, which is a bulk modulus of 126 GPa. Each 1% of volume changes a by 0.28%, b by 0.40% and c by 0.32%.", "The r²SCAN gap changes by +16 meV when squeezed and by −17 meV when stretched, so dE/d ln V is −0.82 eV and dE/dP is 6.5 meV per GPa.", "The least direct gap changes by +25 meV when squeezed and by −40 meV when stretched. Those make no single slope. The squeezed side alone gives a dE/d ln V of −1.25 eV and the stretched side −1.98, and neither counts as a result.", "A slope of under 1 eV in the volume is within the method's error, so even its sign is unsure.", "The remaining notes are on the crystal's structure and ground state.", "Without spin–orbit coupling, a narrow gap in r²SCAN of a compound of Sb, Te, Hg or Tl can be too wide as well as too narrow."]}, "run_times": {"this_property": ["r²SCAN relaxation in a fixed cell, 6 runs (12 atoms, 180 k-points): from 15 s (1 step) to 35 s (5 steps) on 16 vCPUs (Intel Xeon), summing to 2.8 min.", "r²SCAN single point with band energies, 3 runs (12 atoms, 54 k-points, bands at 56 k-points): 38 to 43 s each on 4 vCPUs (Intel Xeon), summing to 2.0 min.", "Together these used 53 vCPU-minutes."]}}